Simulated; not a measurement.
{"formula": "PbBrF", "space_group": "P4/nmm", "property": "the elastic constants, and the bulk, shear and Young's moduli", "method": {"name": "small strains, starting from the crystal as relaxed in r²SCAN", "program": "our DFT code", "run_in": "r²SCAN", "as_run": ["Our DFT code strained the relaxed crystal, in r²SCAN."], "by_quantity": ["bulk modulus: r²SCAN, Hill's mean"], "in_general": "The cell is strained slightly along each independent direction, its atoms are relaxed, and the elastic constants are read from the stresses, in the ground state's own method and magnetic order. The moduli are Hill's means for a dense polycrystal at 0 K. They say how a perfect crystal gives at first, and nothing of when it yields or breaks. Our DFT code, VASP or ABINIT gives the forces and stresses, and our own scripts fit the constants to them. Outside our DFT code they also relax the atoms, and they correct VASP's stress for its cutoff."}, "notes": ["Our DFT code strained the relaxed crystal, in r²SCAN."], "values": {"bulk_modulus_in_GPa": 38, "shear_modulus_in_GPa": 17, "Young's_modulus_in_GPa": 45}, "structure": {"origin_choice": 2, "cell": {"a": 4.177, "c": 7.746}, "sites": [["Pb", "2c", 0.25, 0.25, 0.1886], ["Br", "2c", 0.25, 0.25, 0.6535], ["F", "2a", 0.75, 0.25, 0]], "relaxed_in": "r²SCAN", "starting_structure": "a measured one from the Crystallography Open Database"}, "notes_on_the_results": {"notes": ["Elastic constants in GPa (atoms relaxed under strains of about 1%, x along a and y in the plane of a and b): C₁₁ = 78.0, C₁₂ = 39.2, C₁₃ = 32.4, C₃₃ = 32.9, C₄₄ = 19.8, C₆₆ = 29.2.", "A polycrystal, by Hill's mean: bulk modulus 38.5 GPa, shear modulus 17.1 GPa, Young's modulus 44.7 GPa, Poisson's ratio 0.31."]}, "run_times": {"this_calculation": ["Our DFT code, r²SCAN relaxation in a fixed cell for the elastic constants, 5 runs (6 atoms, 128 k-points): from 6 s (1 step) to 18 s (6 steps) on 4 vCPUs (AMD EPYC), summing to 64 s."]}}